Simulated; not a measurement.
{"formula": "Ga8BiAs7", "space_group": "F-43m", "property": "dielectric response", "method": {"name": "r²SCAN perturbation theory, at 0 K", "program": "dft", "known_error": "In our tests against measurements, in r²SCAN, electronic permittivities were typically 5% off (81 crystals)."}, "notes": ["The remaining notes are on the crystal's structure and ground state.", "Without spin–orbit coupling, the gap in r²SCAN of a compound of Pb, Bi or Po can be far wider than the real one, as it is in PbTe and Bi₂Te₃.", "With spin–orbit coupling a gap in r²SCAN is usually too narrow, so it needn't be nearer the real one than the gap without."], "caution": "Some of these results are doubtful; see the notes after them.", "values": {"static_permittivity": null, "electronic_permittivity": null, "ionic_permittivity": null, "refractive_index": null, "principal_refractive_indices": null, "birefringence": null, "reflectance_below_the_gap": null, "electronic_polarisability_Å3_per_formula_unit": null, "static_permittivity_tensor": null, "electronic_permittivity_tensor": null, "born_charges_e": null, "infrared_active_frequencies_cm-1": null, "permittivity_that_each_adds": null, "other_optical_frequencies_cm-1": null, "highest_polar_longitudinal_frequency_cm-1": null}, "structure": {"cell": {"a": 11.507}, "sites": [["Ga", "16e", 0.1312, 0.1312, 0.1312], ["Ga", "16e", 0.6246, 0.6246, 0.6246], ["Bi", "4a", 0, 0, 0], ["As", "4b", 0.5, 0.5, 0.5], ["As", "24g", 0.0001, 0.25, 0.25]], "relaxed_in": "r²SCAN", "starting_structure": "an ordered model of a disordered alloy, made by putting other elements into a structure from the Materials Project or the Crystallography Open Database and relaxing it with the learned potential PET-OMat"}, "ground_state": {"method": "r²SCAN", "program": "dft", "energy_above_hull_meV_per_atom": 37, "magnetic_order": "none"}, "notes_on_the_results": {"notes": ["The k-mesh may be coarse for the vibrations. It wasn't refined further, since a small error in their forces would change the static permittivity by under 4%.", "The numbers that follow are only as calculated, and are too unsure to count as results. In r²SCAN the least direct gap is only 0.22 eV, which is too small for us to rely on the response to a field.", "Electronic permittivity ε∞, with the ions held: 13.98. Well below the gap and above the vibrations, the mean gives a refractive index of 3.739. The least direct gap is only 0.22 eV in r²SCAN, whose gaps are usually too narrow, and spin–orbit coupling is left out, so the electronic permittivity and the figures that follow from it may be far off.", "Born charges in e, as means over directions: Ga1 +1.99, Ga2 +2.26, Bi −1.30, As1 −2.23, As2 −2.25 (principal values −2.46, −2.20 and −2.08).", "Static permittivity, with the ions free and the cell held: 16.1. Of the 2.08 that the ions add to the mean permittivity, 1.79 comes from the vibration at 257 cm⁻¹ (kinetic energy 52% Ga and 48% As). The lowest vibration that adds 0.1 or more is at 219 cm⁻¹ (61% Ga and 38% As), and adds 0.11. The polar vibrations' mean frequency, weighted by what each adds and taken over inverse squares, is 253 cm⁻¹. That leaves out those under 219 cm⁻¹, which together add only 0.10.", "Optical vibrations at Γ, without the longitudinal shift, run from 47 to 257 cm⁻¹, and number 45. The lowest optical vibration's kinetic energy is 47% Bi, 35% Ga and 19% As, and the highest one's 52% Ga and 48% As. With the field that a long polar wave brings, the highest frequency in any direction is 273 cm⁻¹.", "Spin–orbit coupling closes the gap in r²SCAN, so these values, which leave it out, may be far off."]}, "run_times": {"this_property": ["r²SCAN DFPT Γ-point phonons, permittivity and Born charges with their ground state (16 atoms, 5×5×5 k-mesh, 7×7×7 k-mesh for the density and further k-points of its own for the field's response): 3.0 min on 16 vCPUs (AMD EPYC)."]}}